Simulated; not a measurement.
{"formula": "Mo3B2", "space_group": "P4/mbm", "property": "core-level shift in X-ray photoemission", "of": {"line": "B 1s", "reference": "ZrB₂, in space group 191"}, "method": {"name": "r²SCAN without spin–orbit coupling, with a core electron lifted to the Fermi level on one atom in a supercell of 40 atoms, and the valence electrons relaxed (ΔSCF). Our own script subtracts the reference crystal's result", "program": "VASP 6.6.1", "known_error": "In our tests on 43 lines of metals it missed the measured shifts by 0.3 eV on average, and Pd's and Pt's in intermetallics were about 0.6 too high."}, "notes": ["A positive shift is a higher binding energy than the reference's. The initial-state part is from the level's depth in the ground state, and the screening part is positive where the hole is screened less well than in the reference. Satellites, vibrations and surfaces are left out.", "The level's depth is from the crystal's own cell, and the screening part from two runs of the supercell with the same settings, with the hole and without. There the hole's atom is a species of its own, and the others may have softer PAW files.", "The reference was calculated at its measured structure."], "structure": {"cell": {"a": 6.01, "c": 3.145}, "sites": [["Mo", "2a", 0, 0, 0], ["Mo", "4h", 0.1729, 0.6729, 0.5], ["B", "4g", 0.3877, 0.8877, 0]], "relaxed_in": "r²SCAN", "starting_structure": "a calculated one from the Materials Project"}, "values": {"binding_energy_from_the_fermi_level_eV": 188.09, "binding_energy_shift_eV": 0.19, "initial_state_part_eV": 0.5, "screening_part_eV": -0.31, "counted_from": "the Fermi level", "reference_counted_from": "the Fermi level"}, "ground_state": {"method": "r²SCAN", "program": "our DFT code", "energy_above_hull_meV_per_atom": 21, "magnetic_order": "none"}, "run_times": {"this_property": ["VASP, r²SCAN ground state with its core levels, 2 runs: 29 s (3 atoms, 8,379 k-points) and 56 s (10 atoms, 704 k-points) on 16 vCPUs.", "VASP, r²SCAN ΔSCF core-level binding energy from a ground state and a core-hole run, 2 runs: 12 min (40 atoms, 75 k-points) and 12 min (81 atoms, 48 k-points) on 16 vCPUs (AMD EPYC).", "Together these used 6.8 vCPU-hours.", "Its runs, timed or not, include those on its reference."]}}